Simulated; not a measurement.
{"formula": "MnPt12Sb3", "space_group": "P4/mmm", "property": "magnetic ground state among collinear orders", "method": {"name": "r²SCAN", "program": "dft", "known_error": "On metals of V to Ni other than oxides and halides in our tests, it told rightly whether a magnet has a net moment or is an antiferromagnet in 82 of 96, made strong magnets' net moments 14% too large on average, and gave moments to 13 of 22 that have no magnetic order. Its competing phases and elements may have used any of our builds. Put on one zero, their energies agreed within 0.13 meV per atom in nine of ten, but about one magnetic run in fifty ended in another state."}, "notes": ["The moments are spins alone, and a site's is that within a sphere whose radius is about 0.4 of its atom's shortest bond.", "The values with spin–orbit coupling rest on a further run, with no atom moved and the spins started along c. All the others leave it out.", "Plain r²SCAN's moments in the antiferromagnetic metals that we tested were about right where the measured ones are large, but 1 to 2 μB too high where those are about 2 μB or less. Plain r²SCAN also gives moments, small or large, to many metals that have no magnetic order."], "caution": "Some of these results are doubtful; see the notes after them.", "structure": {"cell": {"a": 4.018, "c": 16.122}, "sites": [["Mn", "1a", 0, 0, 0], ["Pt", "1c", 0.5, 0.5, 0], ["Pt", "1d", 0.5, 0.5, 0.5], ["Pt", "2h", 0.5, 0.5, 0.2523], ["Pt", "4i", 0, 0.5, 0.1195], ["Pt", "4i", 0, 0.5, 0.3751], ["Sb", "1b", 0, 0, 0.5], ["Sb", "2g", 0, 0, 0.2367]], "relaxed_in": "r²SCAN", "starting_structure": "a calculated one from the Alexandria database"}, "values": {"magnetic_order": "antiferromagnetic", "kind_of_order_is_decided_in_this_method": false, "net_moment_μB_per_formula_unit": 0.0, "site_moments_μB": {"Mn": [4.23, -4.23]}, "with_spin_orbit": {"sizes_of_spin_moments_μB": {"Mn": 4.22}}, "without_it_on_the_same_k_points": {"sizes_of_spin_moments_μB": {"Mn": 4.23}}, "list_of_orders": [{"order": "the ground state's order (spins opposed in half of the Mn–Mn pairs at 4.02 Å and all at 16.12 Å)", "energy_meV_per_magnetic_atom": -5.1}, {"order": "spins opposed in half of the Mn–Mn pairs at 4.02 Å and none at 16.12 Å", "energy_meV_per_magnetic_atom": -5.0}, {"order": "parallel spins", "energy_meV_per_magnetic_atom": 0}, {"order": "spins opposed in none of the Mn–Mn pairs at 4.02 Å and all at 16.12 Å", "energy_meV_per_magnetic_atom": 1.4}, {"order": "spins opposed in all of the Mn–Mn pairs at 4.02 Å and none at 16.12 Å", "energy_meV_per_magnetic_atom": 32}]}, "ground_state": {"method": "r²SCAN", "program": "dft", "energy_above_hull_meV_per_atom": 88}, "notes_on_the_results": {"notes": ["By their coarse meshes of k-points, the list's energies can be several meV off.", "The magnetic order is undecided, since the lowest states are too close to rank with confidence. One of them has a net moment of 5.1 μB per formula unit, and the values are for another. Spins are opposed in half of the Mn–Mn pairs at 4.02 Å and in all at 5.68 Å. The spins form alternating (101) layers, 3.9 Å apart.", "This is the lowest state found from seven collinear starts. The list's distances and energies, per Mn, are from rougher runs with fewer k-points, on the structure relaxed from parallel spins. With the full k-points, and relaxed only where that promised a gain, this state lies 2.4 meV per Mn below parallel spins. Relaxing this order promised next to no gain, so its structure is the one to which the parallel start relaxed. The list leaves out further states, from +16.0 up.", "Spin–orbit coupling takes the ground state's density of states at the Fermi level from 0.41 to 0.31 per eV per atom."]}}